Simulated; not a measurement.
{"property": "core-level binding energies and their shifts (XPS)", "surface": "hydroxylated monoclinic HfO₂(-111), with 2.3 terminal OH and 2.3 bridging OH per nm²", "species": "What this step leaves on the surface.", "step": "Co-reactant's ligand exchange, on hydroxylated monoclinic HfO₂(-111), with 2.3 terminal OH and 2.3 bridging OH per nm²: first Hf(NMe₂)₄ binds at O–H and loses NMe₂ as HNMe₂; then the grafted group loses NMe₂ as HNMe₂ to another O–H; and in this step H₂O replaces the grafted group's NMe₂ with OH, releasing HNMe₂", "equation": "(O)₂Hf(NMe₂)₂* + H₂O → (O)₂Hf(NMe₂)(OH)* + HNMe₂", "notation": "A star marks what is bound to the surface. The atoms before a grafted atom count the surface's hydrogens that its ligands have taken, and it may be bonded to more. NMe₂ is dimethylamido.", "molecules": ["Hf(NMe₂)₄, tetrakis(dimethylamido)hafnium (TDMAH)", "H₂O, water", "HNMe₂, dimethylamine"], "structure_from": "r²SCAN+rVV10 in our DFT code relaxed it, after a search with a learned potential. In that functional the step's energy is -0.48 eV, where a negative one is downhill. That doesn't show that the step occurs, and the product may have lower forms.", "series": ["Core levels after a step on several surfaces: first Hf(NMe₂)₄ binds at X–H and loses NMe₂ as HNMe₂; then the grafted group loses NMe₂ as HNMe₂ to another X–H; and in this step H₂O replaces the grafted group's NMe₂ with OH, releasing HNMe₂, changing the surface", "Core levels after a step on hydroxylated monoclinic HfO₂(-111), with 2.3 terminal OH and 2.3 bridging OH per nm²: first HfL₄ binds at O–H and loses L as HL; then the grafted group loses L as HL to another O–H; and in this step H₂O replaces the grafted group's L with OH, releasing HL, changing the ligand L", "Core levels after a step on hydroxylated monoclinic HfO₂(-111), with 2.3 terminal OH and 2.3 bridging OH per nm²: first a precursor of Hf binds at O–H and loses NMe₂ as HNMe₂; then the grafted group loses NMe₂ as HNMe₂ to another O–H; and in this step H₂O replaces the grafted group's NMe₂ with OH, releasing HNMe₂, changing the rest of the precursor", "Core levels after a step on hydroxylated monoclinic HfO₂(-111), with 2.3 terminal OH and 2.3 bridging OH per nm²: H₂O replaces one NMe₂ of grafted Hf(NMe₂)₄, changing the number of ligands lost to the surface before"], "slab": "The slab was cut from the bulk crystal, with 3 trilayers, of which the lowest is held. Water was split on it, at places that were sought with the learned potential PET-MAD and ranked in r²SCAN+rVV10. Its back has the same ending, which is held too. Here its cell has 79 O, 37 Hf, 17 H, 2 C and N in all, on 1.31 nm², which makes 0.76 of the added species per nm². A terminal OH can lean over to bridge two Hf at almost no change of energy, so an adsorbate can move it. On the like face of ZrO₂ every OH is bridging.", "definition": "A binding energy is the energy that takes one electron out of that atom's core shell, with the other electrons relaxed and the nuclei held, as in the main line of an X-ray photoelectron spectrum (XPS). It counts from the clean face's vacuum level, with the substrate's own lines held where they are on the clean face, as spectra are aligned in practice. A measured spectrum counts from the sample's Fermi level, and so lies several eV lower, so it's the distances between the lines here, the substrate's included, that compare with one. A shift is this line less the other, so that a positive one is a higher binding energy. Its initial-state part is the change in the depth of the shell's Kohn–Sham level without a hole, and its final-state part is the rest, which is negative where the hole is better screened. Satellites, multiplets and vibrations are left out.", "method": "Plane-wave PAW DFT in VASP 6.6.1, in r²SCAN, HSE06 and PBEsol, all on that one structure, with a cutoff of 450 eV, real-space projectors, Gaussian smearing of 0.05 eV, the Γ point, and the Coulomb kernel cut off across the vacuum. The PAW files are O, Hf_sv_GW, H, C and N_GW. Each energy is the difference of two self-consistent total energies, with and without the hole (ΔSCF). The hole is spherical and has no spin, and the rest of the core is frozen. The runs have no spin. The electron leaves the slab. Our own classical correction turns the thin slab, with a hole in every cell, into a thick solid with one hole. It treats the hole as a charge in a layered dielectric (after Komsa and Pasquarello, Phys. Rev. Lett. 110, 095505, 2013), whose permittivity is the slab's own answer to a field in r²SCAN. With a hole the bands' fillings are held, with few or no empty bands, so VASP's warnings of too few bands and of their order are expected. The energy is minimised until a step gains under 3 meV, or for at most 16 steps (twice, if those still gain over 30), in PBEsol from the ground state's orbitals, and then in each other functional from the last one's. That aims at the state which grows out of the ground state, though where the hole pulls an empty level down, electrons can drift into it. Charges are Bader's, from critic2, and count the hole's own. They're only a rough guide to a shift, since a hole makes its atom's basin swell, and the border between two atoms of one element moves easily. So a species' gain of Bader electrons overstates what the hole draws from the slab, most of all where its atom is bonded to the surface. A bond here is a distance within about 0.4 Å of the sum of two covalent radii.", "scale": "The calculation gives only differences, so each functional is made to match one measured line of each element, which no shift depends on: Hf 4f7/2 at 14.2 eV from the Fermi level in hafnium (as given by the X-Ray Data Booklet), with HSE06 made to match r²SCAN on HfCl4 gas instead; N 1s at 405.52 eV in NH3 gas (as given by Jana and Herbert, 2023); O 1s at 539.9 eV in H2O gas (as given by Ozaki et al., 2016); C 1s at 290.84 eV in CH4 gas (as given by Wang and Chong, 2025). ", "known_errors": "Our lab check was on OH, water and small molecules on oxides, half of them on TiO₂. r²SCAN missed 14 measured shifts between two lines of one element in one sample by 0.30 eV on average, or 11% of their mean size (HSE06 by 0.31 eV and PBEsol by 0.29 eV), and by 1.1 at most, and had the right sign in 14 of the 14 of 0.2 eV or more. It missed 4 distances between lines of unlike elements by 0.34 eV on average, or 0.16% (HSE06 by 0.26 eV and PBEsol by 0.53 eV), and by 0.5 at most. That met our own marks. It had no case like this one, with such a species on this sort of substrate, so these values' errors may be larger. A transition metal's own line in a compound is less sure: r²SCAN missed 6 measured shifts of Ti, Cr, Fe and Co between gases by 0.45 eV on average, or 18% (HSE06 by 0.30 eV). The scale of Hf is set in a metallic crystal, and carries over to other materials less well. On such scales r²SCAN's binding energies of gases were off from measurements by -0.1 to +0.1 eV for Sn, -1.2 to -0.3 eV for Ti, -1.1 to -0.3 eV for Cr, +0.3 to +0.4 eV for Fe and +0.2 to +0.9 eV for Co (at most 0.3%), and no other element was tested. A distance between such a line and another element's has that error too, and shifts between like compounds should be surer. On the molecules by which we chose the PAW files, r²SCAN's shifts differed on average from those of all-electron PySCF, whose whole core relaxes, by 0.04 eV for Hf (2%; 3 molecules; 0.25 eV in the final-state part alone), 0.04 eV for N (1%; 8 molecules; 0.02 eV in the final-state part alone), 0.03 eV for O (2%; 8 molecules; 0.05 eV in the final-state part alone) and 0.05 eV for C (1%; 10 molecules; 0.03 eV in the final-state part alone). In tests on a few insulators and semiconductors, a line moved by 0.03 eV on average and 0.16 at most with the holes twice as far apart, at the same coverage (21 holes, in PBEsol); by 0.03 eV on average and 0.10 at most with a thicker slab (9 holes, in PBEsol); by 0.01 eV on average and 0.08 at most with a finer k-mesh (15 holes, in PBEsol); by 0.03 eV on average and 0.13 at most with a cutoff of 600 eV and exact projectors (9 holes, in r²SCAN). Between our thin slabs of one compound, the distance of the substrate's own lines from each other varies by up to about 0.4 eV (0.7 in SrTiO₃). No shift of a surface species from a free molecule was checked against measurements, and such a one also has the error of the face's vacuum level. The lines are for this coverage, and include the field of the species in the other cells. In three PBEsol tests outside metals, a quarter of the coverage moved a line by 0.14 to 0.37 eV, or 14 to 27% of the species' change to the vacuum level. A line also depends on its structure: bonds 0.02 Å shorter moved one molecule's Hf 4f by 0.22 eV.", "not_calculated": "The lines of 3 further sorts of atom in or beside the species.", "substrate": {"about": "Its own lines are of a hole on one atom near the clean slab's middle, which is only 5 Å under its outermost atoms, moved by their initial-state shifts to the mean of that element's atoms there.", "binding_energy_eV": {"Hf 4f7/2": {"r²SCAN": 21.33, "HSE06": 21.31, "PBEsol": 20.97}, "O 1s": {"r²SCAN": 535.2, "HSE06": 535.2, "PBEsol": 535.35}}, "standard_deviation_of_those_atoms'_levels_in_r²SCAN_eV": {"Hf": 0.05, "O": 0.21}, "electronic_permittivity_in_the_slab's_middle_in_r²SCAN": 4.5, "change_of_the_vacuum_level_from_the_clean_face's_in_r²SCAN_eV": -0.36}, "lines": [{"line": "Hf 4f7/2", "atom": "Hf1", "which_is": "Hf in C2H7HfNO, bonded to O and N, and to 3 O of the surface", "atoms_like_it_with_itself": 1, "bond_lengths_ang": {"O": [1.94], "N": [2.17], "surface O": [1.92, 1.98, 2.38]}, "height_over_the_clean_face's_outermost_heavy_atom_ang": 0.6, "binding_energy_eV": {"r²SCAN": 20.95, "HSE06": 20.94, "PBEsol": 20.63}, "shifts": [{"from": "the substrate's own line", "eV": {"r²SCAN": -0.38, "HSE06": -0.37, "PBEsol": -0.34}, "initial-state_part_in_r²SCAN_eV": -0.68, "final-state_part_in_r²SCAN_eV": 0.3}, {"from": "free Hf(NMe2)4's Hf bonded to 4 N", "eV": {"r²SCAN": 0.75, "HSE06": 0.75, "PBEsol": 0.71}, "initial-state_part_in_r²SCAN_eV": 1.35, "final-state_part_in_r²SCAN_eV": -0.6}], "in_r²SCAN": {"bader_charge_without_and_with_the_hole_e": [2.51, 2.63], "species'_gain_of_bader_electrons_with_the_hole": 0.53, "correction_for_the_hole's_images_already_included_eV": 2.58}}, {"line": "N 1s", "atom": "N2", "which_is": "N in C2H7HfNO, bonded to 2 C and Hf, and to Hf of the surface", "atoms_like_it_with_itself": 1, "bond_lengths_ang": {"C": [1.46, 1.47], "Hf": [2.17], "surface Hf": [2.37]}, "height_over_the_clean_face's_outermost_heavy_atom_ang": 0.7, "binding_energy_eV": {"r²SCAN": 403.23, "HSE06": 403.31, "PBEsol": 403.4}, "shifts": [{"from": "free Hf(NMe2)4's N bonded to 2 C and Hf", "eV": {"r²SCAN": 0.27, "HSE06": 0.31, "PBEsol": 0.27}, "initial-state_part_in_r²SCAN_eV": 1.28, "final-state_part_in_r²SCAN_eV": -1.01}], "in_r²SCAN": {"bader_charge_without_and_with_the_hole_e": [-1.31, -1.22], "species'_gain_of_bader_electrons_with_the_hole": 0.27, "correction_for_the_hole's_images_already_included_eV": 2.63}}, {"line": "O 1s", "atom": "O3", "which_is": "O in C2H7HfNO, bonded to H and Hf", "atoms_like_it_with_itself": 1, "bond_lengths_ang": {"H": [0.95], "Hf": [1.94]}, "height_over_the_clean_face's_outermost_heavy_atom_ang": 2.4, "binding_energy_eV": {"r²SCAN": 536.63, "HSE06": 536.61, "PBEsol": 536.65}, "shifts": [{"from": "the substrate's own line", "eV": {"r²SCAN": 1.43, "HSE06": 1.42, "PBEsol": 1.3}, "initial-state_part_in_r²SCAN_eV": -0.02, "final-state_part_in_r²SCAN_eV": 1.45}, {"from": "free H2O's O bonded to 2 H", "eV": {"r²SCAN": -3.27, "HSE06": -3.29, "PBEsol": -3.25}, "initial-state_part_in_r²SCAN_eV": -0.39, "final-state_part_in_r²SCAN_eV": -2.88}], "in_r²SCAN": {"bader_charge_without_and_with_the_hole_e": [-1.3, -0.74], "species'_gain_of_bader_electrons_with_the_hole": 0.25, "correction_for_the_hole's_images_already_included_eV": 2.87}}, {"line": "C 1s", "atom": "C4", "which_is": "C in C2H7HfNO, bonded to 3 H and N", "atoms_like_it_with_itself": 2, "bond_lengths_ang": {"H": [1.09, 1.1, 1.1], "N": [1.47]}, "height_over_the_clean_face's_outermost_heavy_atom_ang": 1.5, "binding_energy_eV": {"r²SCAN": 290.52, "HSE06": 290.55, "PBEsol": 290.46}, "shifts": [{"from": "free Hf(NMe2)4's C bonded to 3 H and N (the mean of 8 such atoms, at 290.92 eV in r²SCAN, which lie from 290.85 to 290.98)", "eV": {"r²SCAN": -0.4, "HSE06": -0.39, "PBEsol": -0.43}, "initial-state_part_in_r²SCAN_eV": 0.58, "final-state_part_in_r²SCAN_eV": -0.98}], "in_r²SCAN": {"bader_charge_without_and_with_the_hole_e": [0.28, -0.8], "species'_gain_of_bader_electrons_with_the_hole": 0.18, "range_of_the_like_atoms'_initial-state_shifts_from_this_one_eV": [0.0, 0.27], "correction_for_the_hole's_images_already_included_eV": 2.75}}, {"line": "Hf 4f7/2", "atom": "Hf5", "which_is": "surface Hf bonded to 6 O, and to N of the species", "atoms_like_it_with_itself": 1, "bond_lengths_ang": {"O": [2.08, 2.08, 2.14, 2.15, 2.23, 2.26], "species N": [2.37]}, "height_over_the_clean_face's_outermost_heavy_atom_ang": -1.6, "binding_energy_eV": {"r²SCAN": 21.41, "HSE06": 21.4, "PBEsol": 21.05}, "shifts": [{"from": "the substrate's own line", "eV": {"r²SCAN": 0.08, "HSE06": 0.09, "PBEsol": 0.08}, "initial-state_part_in_r²SCAN_eV": 0.08, "final-state_part_in_r²SCAN_eV": 0.0}], "in_r²SCAN": {"bader_charge_without_and_with_the_hole_e": [2.62, 2.73], "correction_for_the_hole's_images_already_included_eV": 2.37}}, {"line": "O 1s", "atom": "O6", "which_is": "surface O bonded to 3 Hf, and to Hf of the species", "atoms_like_it_with_itself": 1, "bond_lengths_ang": {"Hf": [2.11, 2.26, 2.37], "species Hf": [2.38]}, "height_over_the_clean_face's_outermost_heavy_atom_ang": -1.2, "binding_energy_eV": {"r²SCAN": 535.17, "HSE06": 535.17, "PBEsol": 535.3}, "shifts": [{"from": "the substrate's own line", "eV": {"r²SCAN": -0.04, "HSE06": -0.03, "PBEsol": -0.04}, "initial-state_part_in_r²SCAN_eV": 0.01, "final-state_part_in_r²SCAN_eV": -0.05}], "in_r²SCAN": {"bader_charge_without_and_with_the_hole_e": [-1.37, -0.83], "correction_for_the_hole's_images_already_included_eV": 2.39}}, {"line": "O 1s", "atom": "O7", "which_is": "surface O bonded to 2 Hf, and to Hf of the species", "atoms_like_it_with_itself": 1, "bond_lengths_ang": {"Hf": [2.09, 2.23], "species Hf": [1.98]}, "height_over_the_clean_face's_outermost_heavy_atom_ang": -0.6, "binding_energy_eV": {"r²SCAN": 535.31, "HSE06": 535.32, "PBEsol": 535.45}, "shifts": [{"from": "the substrate's own line", "eV": {"r²SCAN": 0.11, "HSE06": 0.12, "PBEsol": 0.1}, "initial-state_part_in_r²SCAN_eV": -0.06, "final-state_part_in_r²SCAN_eV": 0.17}], "in_r²SCAN": {"bader_charge_without_and_with_the_hole_e": [-1.28, -0.77], "correction_for_the_hole's_images_already_included_eV": 2.45}}, {"line": "O 1s", "atom": "O8", "which_is": "surface O bonded to Hf, and to Hf of the species", "atoms_like_it_with_itself": 1, "bond_lengths_ang": {"Hf": [2.04], "species Hf": [1.92]}, "hydrogen_bonds": ["accepted from O, 2.00 Å from the H"], "height_over_the_clean_face's_outermost_heavy_atom_ang": 0.2, "binding_energy_eV": {"r²SCAN": 534.36, "HSE06": 534.33, "PBEsol": 534.53}, "shifts": [{"from": "the substrate's own line", "eV": {"r²SCAN": -0.85, "HSE06": -0.86, "PBEsol": -0.82}, "initial-state_part_in_r²SCAN_eV": -0.99, "final-state_part_in_r²SCAN_eV": 0.14}], "in_r²SCAN": {"bader_charge_without_and_with_the_hole_e": [-1.26, -0.75], "correction_for_the_hole's_images_already_included_eV": 2.52}}], "agreement_of_the_functionals": {"shifts_whose_sign_they_agree_on": 7, "shifts_whose_sign_they_disagree_on": 0, "other_shifts_within_0.1_eV_of_zero_in_one_or_more": 3, "their_mean_span": "0.04 eV, or 6% of the shifts' mean size"}, "clean_face's_top_atoms'_binding_energies_in_r²SCAN_eV": ["O bonded to H and Hf, 0.0 Å deep: 535.96", "Hf bonded to 7 O, 1.9 Å deep: 21.28", "Hf bonded to 7 O, 2.2 Å deep: 21.59", "O bonded to H and 2 Hf, 0.6 Å deep: 536.22", "O bonded to 3 Hf, 1.3 Å deep: 534.75", "O bonded to 3 Hf, 1.2 Å deep: 535.15", "Hf bonded to 6 O, 1.9 Å deep: 21.52", "O bonded to 4 Hf, 2.8 Å deep: 535.51", "O bonded to 3 Hf, 2.0 Å deep: 534.75", "O bonded to 3 Hf, 1.7 Å deep: 535.11", "O bonded to 3 Hf, 3.2 Å deep: 535.19"], "structure": {"about": "In Å, with z along the outward normal. The atoms with lines are numbered, and the rest of the species and the slab's nearest atoms follow.", "cell_ang": [[11.87, 0.0, 0.0], [-4.945, 11.033, 0.0], [0.0, 0.0, 24.0]], "atoms": ["Hf1 0.00 0.00 0.00", "N2 -0.99 1.93 0.10", "O3 0.79 -0.03 1.77", "C4 -0.21 2.89 0.90", "Hf5 -0.43 2.14 -2.20", "O6 -1.51 0.19 -1.83", "O7 1.20 0.93 -1.26", "O8 -0.51 -1.81 -0.40", "C -2.40 2.08 0.43", "H -3.01 1.33 -0.09", "H -2.79 3.07 0.15", "H -2.57 1.94 1.50", "H 0.85 2.80 0.67", "H -0.52 3.92 0.66", "H -0.35 2.72 1.97", "H 1.04 -0.65 2.46", "H 1.19 -2.87 -0.26", "Hf -0.95 -2.05 -2.37", "O 0.59 1.23 -3.77", "O 0.98 3.66 -2.14", "Hf 2.29 0.20 -2.88", "Hf -3.38 0.49 -2.77", "O -1.51 3.95 -1.85", "O -2.15 2.11 -3.48", "O -2.96 -1.51 -3.24", "O -4.37 4.82 -1.21", "O 1.04 -1.40 -2.69", "H -3.87 5.50 -0.74", "O -2.25 -3.56 -1.81", "O 2.06 -3.16 -0.60", "O -4.46 2.27 -2.43", "O 0.15 -3.84 -2.47", "O 3.24 2.15 -3.26", "O 4.14 0.11 -1.83", "Hf -3.32 3.92 -2.90", "Hf -0.25 5.46 -2.56", "O -5.23 -0.11 -2.16"]}, "run_times": ["the ground state of a slab in VASP, in PBEsol and then r²SCAN and then HSE06, with its answer to a field (136 atoms): 4,502 s on 16 vCPUs (AMD EPYC).", "a core hole of a slab in VASP, in PBEsol and then r²SCAN and then HSE06, 8 runs (136 atoms): 1,670 to 2,896 s each on 16 vCPUs (AMD EPYC, Intel Xeon)."]}